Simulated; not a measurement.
{"formula": "EuMoON2", "space_group": "P1", "property": "plasma frequency and Fermi velocity", "method": {"name": "r²SCAN", "program": "The DFT code and BoltzTraP2 26.3.1", "known_error": "In our tests on 28 metals, its plasma frequencies missed the measured ones by 13% in the median and were mostly too high, most of all in the magnets Fe and FeSn, at 1.7 and 2.6 times the measured."}, "notes": ["BoltzTraP2 interpolated the bands from 1154 irreducible k-points. The sums over the Fermi surface are at 300 K, without spin–orbit coupling. The plasma frequency is Drude's, unscreened. All electrons are taken to have one mean free path λ, which isn't calculated. Correlations that make electrons heavier are left out.", "These are the figures of the magnetic order that is given, and can change much with that order.", "The remaining notes are on the crystal's structure and ground state.", "r²SCAN puts Eu's filled 4f levels too high, which narrows the gap of a compound of divalent Eu or closes it, and its volume can be 5% too small.", "r²SCAN can choose the wrong magnetic order in a metal."], "caution": "Some of these results are doubtful; see the notes after them.", "values": {"plasma_frequency_eV": 1.4, "rms_fermi_velocity_1e5_m_per_s": 1.12, "resistivity_times_mean_free_path_1e-16_ohm_m2": 55.1, "lowest_plasma_frequency_eV": 0.63, "highest_plasma_frequency_eV": 2.25, "resistivity_times_mean_free_path_along_best_axis_1e-16_ohm_m2": 33.4, "resistivity_times_mean_free_path_along_worst_axis_1e-16_ohm_m2": 106, "spin_polarisation_of_current_percent": -64}, "structure": {"cell": {"a": 5.584, "b": 5.607, "c": 9.704, "alpha": 73.79, "beta": 73.92, "gamma": 60.57}, "sites": [["Eu", "1a", 0, 0, 0], ["Eu", "1a", 0.2624, 0.2259, 0.257], ["Eu", "1a", 0.4945, 0.5103, 0.5065], ["Eu", "1a", 0.7488, 0.7642, 0.735], ["Mo", "1a", 0.1054, 0.1531, 0.6325], ["Mo", "1a", 0.3638, 0.3853, 0.8728], ["Mo", "1a", 0.6483, 0.6189, 0.1145], ["Mo", "1a", 0.9011, 0.8449, 0.3612], ["O", "1a", 0.0356, 0.9098, 0.5312], ["O", "1a", 0.513, -0.0675, 0.5248], ["O", "1a", 0.5398, 0.3785, 0.0432], ["O", "1a", 0.7364, 0.2491, 0.308], ["N", "1a", 0.0314, 0.4171, 0.0296], ["N", "1a", 0.2382, 0.2817, 0.7411], ["N", "1a", 0.2419, 0.7563, 0.2473], ["N", "1a", 0.26, 0.7397, 0.7915], ["N", "1a", 0.5323, 0.9161, 0.9804], ["N", "1a", 0.7393, 0.7817, 0.2405], ["N", "1a", 0.7555, 0.2419, 0.7533], ["N", "1a", 1.0132, 0.4573, 0.484]], "relaxed_in": "r²SCAN", "starting_structure": "a calculated one from the Open Quantum Materials Database"}, "ground_state": {"method": "r²SCAN", "program": "dft", "energy_above_hull_meV_per_atom": 0, "magnetic_order": "ferromagnetic", "kind_of_order_is_decided_in_this_method": false}, "notes_on_the_results": {"notes": ["The plasma frequency is 2.25 eV along a, 0.64 at 27° from the normal to the ac plane and 0.63 at 17° from the normal to the ab plane, with a root mean square of 1.40.", "The resistivity times λ is 33.4 × 10⁻¹⁶ Ω m² at 3° from a, 66.2 at 13° from the normal to the ac plane and 106 at 13° from [1−1−1], with a harmonic mean of 55.1.", "The mean plasma frequency is 0.59 eV for the majority spin and 1.27 eV for the minority spin, which add in squares. In these sums the two spins have 0.72 and 0.03 states per eV and atom, with root-mean-square velocities of 0.49 and 4.86 × 10⁵ m/s. With one relaxation time, the current's spin polarisation is 64%, in favour of the minority spin.", "Its free electrons move almost only along one direction. Such a metal often opens a gap by a Peierls distortion, which needs a larger cell or less symmetry than the relaxation allows.", "The remaining notes are on the crystal's structure and ground state.", "The crystal's relaxation moved far from the starting structure.", "The magnetic order is undecided, since the lowest states are too close to rank with confidence."]}, "run_times": {"this_property": ["r²SCAN single point with band energies, 8 runs (20 atoms, 432 k-points, spin-polarised): from 1.7 min (bands at 384 k-points) to 7.6 min (bands at 320 k-points) on 16 vCPUs, summing to 32 min.", "BoltzTraP2, band interpolation and Boltzmann transport, 3 runs (20 atoms, 26 bands): from 7 s (162 irreducible k-points) to 15 s (1,154 irreducible k-points) on 4 vCPUs (AMD EPYC), summing to 29 s.", "Together these used 8.5 vCPU-hours."]}}